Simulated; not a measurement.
{"material": "NbIr₃ on Cd₂SeTe(001)", "family": "metallic compounds on III–V and II–VI semiconductors", "design": {"semiconductor": "Cd2SeTe", "face": "(001)", "contact": "NbIr3"}, "name": "NbIr₃ on Cd₂SeTe(001)", "semiconductor": "Cd2SeTe", "semiconductor_face": "(001)", "contact": "NbIr3", "contact_structure": "relaxed from COD 1538111", "contact_space_group": "Pm-3m", "spin": "none, so any magnetic order is left out", "terminating_element": null, "segregated_element": null, "method": "Periodic cells of alternating semiconductor and contact, each with two interfaces and its own orientation of the contact, which takes the strain. The learned potential PET-MAD chose each cell's endings and arrangement. Our DFT code then relaxed all but the semiconductor's middle in r²SCAN (with that build's own PAW datasets, at 570 eV). That build's own runs of the bulk crystals set its energies and levels against tables of the crystals' lattices, energies of formation and HSE06 band edges. Those tables and the comparison with measurements were made beforehand, with older builds of our DFT code. A barrier joins r²SCAN's Fermi level to the bulk's HSE06 band edges through the electrostatic potential in that middle, with spin–orbit coupling in the valence edge. It and the interface energy are means of the cell's two interfaces. The interface energy is against the bulk semiconductor and the strained contact, whose strain energy is the learned potential's, at the chemical potentials given, which are in the middle of any range that is left free, and against the pure element for any added atoms. That with no reservoir has each cell at the potentials that favour it least, of those that the two crystals allow with the difference between the two mixed elements held as given. A relaxation has settled once its forces are under 0.12 eV/Å and the next step promises under 0.03 eV, or once they are under 0.35 eV/Å and two steps have gained under 0.03 eV.", "check_against_measurements": {"summary": "This method failed its comparison with measurements on such contacts. Against 47 published barriers of cleanly laid contacts on III–V crystals, nearly all pure metals and two on an antimony-covered face, it was 0.30 eV off (root mean square), and 0.19 eV too low on average. The difference between two contacts on one crystal was 0.22 eV off, which is worse than the 0.17 eV of predicting none, though the difference between two semiconductors under one metal did beat that. These compounds, the ordered alloys and interface energies are unchecked. So these values are this method's, and aren't known to be a real contact's.", "properties": {}}, "notes": ["with one cell, the barrier is that of the arrangement found, and another search could give a different one", "every interface is clean and at 0 K; the search lets the outer 3 to 4 Å of each crystal mix, which for a reactive metal can take up most or all of the contact, as that may be only 11 Å thick", "the search is short and can miss the lowest arrangement, and the barriers have no image lowering or band bending", "the k-mesh is shifted to leave out the zone's centre, so states at a band's very edge aren't sampled; a negative barrier means that the Fermi level lies in the band, and its size is rough", "VASP supplied the band edges' small steps from the k-mesh to the true extrema, and the spin–orbit shift", "the two mixed elements' chemical potentials differ as the energies of formation of CdSe and CdTe do, or as nearly as the contact allows", "Cd₂SeTe is an ordered crystal, which stands for the alloy with equal parts", "a parent compound's calculated gap is 0.2 to 0.4 eV too narrow, so this crystal's is probably narrower than the real alloy's", "the comparison with measurements above has no II–VI crystal; in a separate one, electron barriers on ZnS, ZnTe and CdTe were nearly 0.4 eV too low"], "caution": "Some of these results are doubtful; see the notes after them.", "electron_barrier_eV": 0.04, "hole_barrier_eV": 1.06, "hse06_band_gap_eV": 1.1, "interface_energy_J_per_m2": null, "interface_energy_with_no_reservoir_J_per_m2": null, "values_are": "means over the cells", "cells_without_a_result": 0, "barrier_standard_error_eV": 0.14, "barrier_standard_error_is": "from the 0.14 eV by which such a contact's cells usually scatter", "chemical_potentials_against_the_elements_eV": {"Cd": -0.55, "Se": -0.95, "Te": -0.55, "Nb": -1.35, "Ir": -0.45}, "cells": [{"contact_face": "(100)", "contact_strains_percent": [3.2, 3.2], "area_angstrom2": 81.0, "formula": "Cd31Ir55Nb15Se17Te20", "electron_barrier_eV": 0.04, "hole_barrier_eV": 1.06, "interface_energy_J_per_m2": null, "depth_of_the_deepest_atom_whose_bonding_differs_from_the_bulks_angstrom": 4.9, "k_mesh": [4, 4, 1], "largest_force_eV_per_angstrom": 0.081, "relaxation_settled": true, "thickest_mixed_layer_angstrom": 0.0, "contact_atoms": 70, "contact_atoms_over_3.6_angstrom_from_the_semiconductors": 46, "structure_from_the_learned_potential": {"lattice_angstrom": [[9.0, 0.0, 0.0], [0.0, 9.002, 0.0], [-2.379, 2.177, 40.418]], "species": ["Ir", "Ir", "Ir", "Ir", "Ir", "Nb", "Nb", "Nb", "Nb", "Nb", "Ir", "Ir", "Ir", "Ir", "Ir", "Ir", "Ir", "Ir", "Ir", "Ir", "Se", "Te", "Te", "Te", "Te", "Cd", "Cd", "Cd", "Cd", "Se", "Se", "Se", "Se", "Cd", "Cd", "Cd", "Cd", "Te", "Te", "Te", "Te", "Cd", "Cd", "Cd", "Cd", "Se", "Se", "Se", "Se", "Cd", "Cd", "Cd", "Cd", "Te", "Te", "Te", "Te", "Cd", "Cd", "Cd", "Cd", "Se", "Se", "Se", "Se", "Cd", "Cd", "Cd", "Cd", "Te", "Te", "Te", "Te", "Cd", "Cd", "Cd", "Cd", "Se", "Se", "Se", "Se", "Cd", "Cd", "Cd", "Te", "Te", "Te", "Te", "Ir", "Ir", "Ir", "Ir", "Ir", "Ir", "Ir", "Ir", "Ir", "Ir", "Nb", "Nb", "Nb", "Nb", "Nb", "Ir", "Ir", "Ir", "Ir", "Ir", "Ir", "Ir", "Ir", "Ir", "Ir", "Ir", "Ir", "Ir", "Ir", "Ir", "Nb", "Nb", "Nb", "Nb", "Nb", "Ir", "Ir", "Ir", "Ir", "Ir", "Ir", "Ir", "Ir", "Ir", "Ir", "Ir", "Ir", "Ir", "Ir", "Ir"], "cartesian_positions_angstrom": [[1.975, 3.563, -14.872], [3.789, -0.044, -14.838], [7.36, 1.738, -14.823], [5.583, 5.397, -14.82], [0.153, 7.177, -14.815], [2.868, 6.274, -14.814], [4.672, 2.67, -14.815], [1.061, 0.867, -14.817], [8.263, 4.484, -14.804], [6.474, 8.075, -14.762], [0.186, 2.676, -13.028], [1.09, 5.352, -13.015], [3.755, 4.464, -13.02], [2.862, 1.763, -13.02], [6.469, 3.571, -13.0], [1.982, 8.073, -12.992], [8.282, -0.008, -12.949], [4.652, 7.186, -12.944], [5.553, 0.876, -12.939], [7.395, 6.265, -12.931], [3.676, 0.033, -11.407], [1.953, 3.515, -11.243], [5.473, 5.272, -11.204], [7.447, 1.946, -11.186], [0.345, 7.053, -11.133], [6.53, 8.103, -10.756], [4.684, 3.296, -9.061], [9.24, 4.721, -8.941], [4.21, 0.648, -8.556], [6.656, 8.733, -8.143], [6.933, 4.467, -7.814], [1.875, -0.004, -7.738], [2.508, 4.546, -7.707], [6.75, 6.751, -6.324], [6.75, 2.25, -6.324], [2.25, 6.751, -6.324], [2.25, 2.25, -6.324], [0.0, 6.751, -4.631], [0.0, 2.25, -4.631], [4.5, 6.751, -4.631], [4.5, 2.25, -4.631], [0.0, 0.0, -2.94], [0.0, 4.501, -2.94], [4.5, 0.0, -2.94], [4.5, 4.501, -2.94], [6.75, 9.002, -1.47], [6.75, 4.501, -1.47], [2.25, 0.0, -1.47], [2.25, 4.501, -1.47], [6.75, 6.751, 0.0], [6.75, 2.25, 0.0], [2.25, 6.751, 0.0], [2.25, 2.25, 0.0], [0.0, 6.751, 1.693], [0.0, 2.25, 1.693], [4.5, 6.751, 1.693], [4.5, 2.25, 1.693], [0.0, 0.0, 3.384], [0.0, 4.501, 3.384], [4.5, 0.0, 3.384], [4.5, 4.501, 3.384], [6.75, 9.002, 4.854], [6.75, 4.501, 4.854], [2.25, 0.0, 4.854], [2.25, 4.501, 4.854], [6.75, 6.751, 6.324], [6.75, 2.25, 6.324], [2.25, 6.751, 6.324], [2.25, 2.25, 6.324], [-0.01, 6.744, 8.071], [-0.008, 2.238, 7.972], [4.508, 6.743, 8.079], [4.507, 2.234, 7.992], [-0.012, 0.053, 9.699], [4.426, 0.042, 9.723], [0.085, 4.422, 9.711], [4.52, 4.431, 9.734], [6.806, 4.145, 11.135], [2.188, 0.278, 11.172], [2.289, 4.348, 11.255], [6.726, 0.044, 11.388], [2.28, 6.812, 11.556], [6.942, 6.56, 11.705], [6.796, 0.372, 14.12], [1.316, 2.122, 14.318], [4.994, 3.854, 14.325], [8.57, 5.825, 14.337], [3.299, 7.544, 14.368], [2.29, 0.349, 16.065], [6.784, 4.838, 16.069], [0.491, 3.948, 16.072], [3.172, 3.04, 16.073], [1.414, 6.648, 16.079], [4.098, 5.711, 16.086], [8.571, 1.241, 16.117], [5.901, 2.119, 16.119], [7.685, 7.573, 16.122], [5.038, 8.458, 16.127], [0.494, 8.451, 17.887], [7.686, 3.051, 17.891], [4.083, 1.243, 17.89], [5.898, 6.639, 17.892], [2.288, 4.841, 17.887], [8.596, 5.742, 17.942], [1.384, 2.143, 17.941], [3.196, 7.535, 17.943], [4.994, 3.929, 17.948], [6.794, 0.338, 17.974], [2.29, 0.344, 19.861], [7.696, 7.542, 19.88], [4.096, 5.739, 19.86], [0.486, 3.95, 19.862], [5.888, 2.146, 19.879], [1.4, 6.649, 19.861], [6.795, 4.844, 19.868], [3.187, 3.04, 19.86], [8.595, 1.247, 19.879], [4.991, 8.44, 19.876], [0.494, 8.449, 21.757], [5.889, 6.648, 21.757], [2.293, 4.846, 21.753], [7.689, 3.047, 21.758], [4.088, 1.245, 21.75], [3.196, 7.539, 21.763], [8.596, 5.743, 21.766], [4.986, 3.942, 21.763], [1.395, 2.138, 21.761], [6.792, 0.343, 21.762], [2.302, 0.349, 23.656], [7.691, 7.555, 23.654], [4.092, 5.744, 23.664], [0.493, 3.938, 23.648], [5.882, 2.141, 23.656], [1.406, 6.646, 23.654], [6.786, 4.846, 23.653], [3.195, 3.036, 23.657], [8.593, 1.242, 23.657], [4.991, 8.454, 23.659]]}, "structure_relaxed_in_r2scan": {"lattice_angstrom": [[9.0, 0.0, 0.0], [0.0, 9.002, 0.0], [-2.375, 2.173, 40.377]], "species": ["Ir", "Ir", "Ir", "Ir", "Ir", "Nb", "Nb", "Nb", "Nb", "Nb", "Ir", "Ir", "Ir", "Ir", "Ir", "Ir", "Ir", "Ir", "Ir", "Ir", "Se", "Te", "Te", "Te", "Te", "Cd", "Cd", "Cd", "Cd", "Se", "Se", "Se", "Se", "Cd", "Cd", "Cd", "Cd", "Te", "Te", "Te", "Te", "Cd", "Cd", "Cd", "Cd", "Se", "Se", "Se", "Se", "Cd", "Cd", "Cd", "Cd", "Te", "Te", "Te", "Te", "Cd", "Cd", "Cd", "Cd", "Se", "Se", "Se", "Se", "Cd", "Cd", "Cd", "Cd", "Te", "Te", "Te", "Te", "Cd", "Cd", "Cd", "Cd", "Se", "Se", "Se", "Se", "Cd", "Cd", "Cd", "Te", "Te", "Te", "Te", "Ir", "Ir", "Ir", "Ir", "Ir", "Ir", "Ir", "Ir", "Ir", "Ir", "Nb", "Nb", "Nb", "Nb", "Nb", "Ir", "Ir", "Ir", "Ir", "Ir", "Ir", "Ir", "Ir", "Ir", "Ir", "Ir", "Ir", "Ir", "Ir", "Ir", "Nb", "Nb", "Nb", "Nb", "Nb", "Ir", "Ir", "Ir", "Ir", "Ir", "Ir", "Ir", "Ir", "Ir", "Ir", "Ir", "Ir", "Ir", "Ir", "Ir"], "cartesian_positions_angstrom": [[1.974, 3.561, -14.875], [3.781, -0.039, -14.852], [7.358, 1.747, -14.837], [5.573, 5.388, -14.834], [0.157, 7.18, -14.826], [2.875, 6.267, -14.806], [4.667, 2.667, -14.806], [1.06, 0.86, -14.801], [8.265, 4.485, -14.799], [6.486, 8.073, -14.772], [0.175, 2.674, -13.039], [1.082, 5.352, -13.023], [3.752, 4.464, -13.024], [2.865, 1.758, -13.026], [6.466, 3.573, -13.019], [1.985, 8.063, -13.002], [8.273, -0.027, -12.936], [4.671, 7.186, -12.966], [5.565, 0.863, -12.959], [7.376, 6.273, -12.935], [3.686, 0.022, -11.452], [1.944, 3.522, -11.278], [5.48, 5.275, -11.241], [7.434, 1.936, -11.221], [0.326, 7.074, -11.19], [6.496, 8.116, -10.74], [4.695, 3.264, -9.037], [9.266, 4.727, -8.846], [4.192, 0.64, -8.562], [6.656, 8.728, -8.1], [6.936, 4.48, -7.811], [1.862, -0.014, -7.726], [2.536, 4.559, -7.688], [6.75, 6.751, -6.324], [6.75, 2.25, -6.324], [2.25, 6.751, -6.324], [2.25, 2.25, -6.324], [0.0, 6.751, -4.631], [0.0, 2.25, -4.631], [4.5, 6.751, -4.631], [4.5, 2.25, -4.631], [0.0, 0.0, -2.94], [0.0, 4.501, -2.94], [4.5, 0.0, -2.94], [4.5, 4.501, -2.94], [6.75, 9.002, -1.47], [6.75, 4.501, -1.47], [2.25, 0.0, -1.47], [2.25, 4.501, -1.47], [6.75, 6.751, 0.0], [6.75, 2.25, 0.0], [2.25, 6.751, 0.0], [2.25, 2.25, 0.0], [0.0, 6.751, 1.693], [0.0, 2.25, 1.693], [4.5, 6.751, 1.693], [4.5, 2.25, 1.693], [0.0, 0.0, 3.384], [0.0, 4.501, 3.384], [4.5, 0.0, 3.384], [4.5, 4.501, 3.384], [6.75, 9.002, 4.854], [6.75, 4.501, 4.854], [2.25, 0.0, 4.854], [2.25, 4.501, 4.854], [6.75, 6.751, 6.324], [6.75, 2.25, 6.324], [2.25, 6.751, 6.324], [2.25, 2.25, 6.324], [-0.009, 6.754, 8.056], [-0.008, 2.247, 7.968], [4.51, 6.748, 8.062], [4.508, 2.227, 7.987], [-0.005, 0.061, 9.708], [4.428, 0.038, 9.739], [0.071, 4.437, 9.716], [4.508, 4.436, 9.725], [6.79, 4.163, 11.122], [2.192, 0.275, 11.174], [2.28, 4.337, 11.235], [6.734, 0.059, 11.37], [2.286, 6.803, 11.577], [6.925, 6.572, 11.719], [6.802, 0.374, 14.147], [1.329, 2.121, 14.362], [4.995, 3.867, 14.365], [8.575, 5.819, 14.36], [3.282, 7.542, 14.397], [2.293, 0.345, 16.119], [6.79, 4.841, 16.116], [0.492, 3.942, 16.113], [3.189, 3.036, 16.123], [1.402, 6.645, 16.119], [4.1, 5.727, 16.128], [8.586, 1.242, 16.139], [5.892, 2.132, 16.142], [7.701, 7.556, 16.142], [5.015, 8.441, 16.147], [0.487, 8.447, 17.867], [7.692, 3.03, 17.862], [4.109, 1.235, 17.87], [5.907, 6.65, 17.87], [2.292, 4.839, 17.877], [8.598, 5.748, 17.964], [1.388, 2.144, 17.964], [3.197, 7.538, 17.966], [4.998, 3.936, 17.967], [6.793, 0.338, 17.972], [2.295, 0.34, 19.867], [7.694, 7.54, 19.874], [4.1, 5.738, 19.867], [0.49, 3.947, 19.866], [5.897, 2.144, 19.87], [1.399, 6.646, 19.869], [6.796, 4.842, 19.874], [3.19, 3.037, 19.862], [8.595, 1.24, 19.869], [4.995, 8.439, 19.87], [0.497, 8.448, 21.736], [5.895, 6.64, 21.738], [2.298, 4.84, 21.733], [7.693, 3.041, 21.736], [4.093, 1.239, 21.732], [3.2, 7.543, 21.748], [8.594, 5.743, 21.75], [4.995, 3.938, 21.748], [1.394, 2.137, 21.746], [6.796, 0.343, 21.748], [2.303, 0.343, 23.635], [7.694, 7.552, 23.636], [4.093, 5.738, 23.64], [0.496, 3.934, 23.626], [5.89, 2.136, 23.634], [1.405, 6.64, 23.631], [6.788, 4.841, 23.636], [3.198, 3.035, 23.631], [8.593, 1.238, 23.638], [4.994, 8.449, 23.638]]}}], "notes_on_the_results": {"why_null": "Values of interface_energy_J_per_m2 and interface_energy_with_no_reservoir_J_per_m2 that aren't known to be sound are left out.", "notes": ["in cell 1 the two interfaces together are rich in the semiconductor's anions, as the search could choose among a face's endings and add atoms; a real contact with fewer to draw on could have another barrier", "at electron barriers under 0.14 eV the Fermi level is inside r²SCAN's own conduction band, whose electrons may hold the barrier up", "the search could add or remove atoms at the chemical potentials given, as if from a reservoir", "along (001) this ordered alloy is a stack of pure planes, and the search tried only three of each face's four endings, so which parent compound's layer meets the contact, and a surplus of up to a plane, may come from that limit or from only a slight preference"]}, "run_times": ["structure search with the learned potential PET-MAD (138 atoms): 736 s on 16 vCPUs (Intel Xeon).", "r²SCAN relaxation of a contact's cell in our DFT code (138 atoms): 173 s on 32 vCPUs (AMD EPYC).", "r²SCAN single point of a contact's cell in our DFT code (138 atoms): 136 s on 60 vCPUs (AMD EPYC).", "r²SCAN single point of the bulk semiconductor in our DFT code (4 atoms): 4 s on 16 vCPUs (AMD EPYC).", "r²SCAN single points of the bulk references in our DFT code, 6 runs (1 to 4 atoms): 4 to 7 s each on 8 vCPUs (AMD EPYC).", "r²SCAN single points of the bulk references in our DFT code (1 atoms): 5 s on 16 vCPUs (AMD EPYC)."]}